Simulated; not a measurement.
{"material": "amorphous SiO₂/largely crystalline HfO₂ with an oxide layer of 75% Gd and 25% V", "family": "dipole layers between amorphous silica and largely crystalline hafnia", "design": {"dopant": "V", "codopant": "Gd", "share": 75}, "added_cations_1e14_per_cm2": {"Gd": 5.44, "V": 1.81}, "method": "Learned potentials made this structure. NEP89 quenched the two films, and PET-MAD relaxed them, and then, with every mass set to 25 u, melted the middle of the stack at 5000 K, held it at 3200 K for 4.5 ps, cooled it to 1400 K in 9 ps and then to 100 K, and relaxed it. r²SCAN in VASP at 420 eV (PAW, Γ point, dipole correction) then relaxed it for up to 12 steps, towards 0.12 eV/Å. Atoms tagged 0 stayed where the potentials put them, and those tagged 2 moved as one body. A threshold shift is the vacuum step of a blank, which is the same stack with a layer of HfO₂, less this stack's. The learned potential is poor for open 4f shells, so it melted Y in place of Gd, and only the DFT relaxation tells the two apart. There Gd is trivalent, with its 4f electrons held in the core, so their levels are left out of the gap. Our DFT code has no PAW file of Eu, Gd or Yb with 4f in the core, so VASP calculated these cells. The undoped ones are our DFT code's.", "check_against_measurements": "This method missed its check: for six elements, differences between mean shifts were 0.32 V off, where 0.25 was allowed and predicting no change gives 0.44. That supports a large change's direction, and not its size. The other quantities are unchecked. Measured with Gd alone, in other stacks: about −0.35 V from a cap of unknown dose, though +0.11 V without the gate's silicon overlayer (Caraveo-Frescas et al., Applied Physics Letters, 2012). No measured shift was compared for V.", "limits": "There is no silicon channel, gate metal or fixed charge, and the layer was put at the interface by hand. The potentials have no explicit long-range electrostatics. PET-MAD's energies favour large dipoles more than r²SCAN's do, so it probably exaggerates differences between layers. The slab's free faces can set its gap. The melt's height is fixed by an assumed volume for each oxide, which the added thickness mostly repeats.", "note": "This is one small glass. Its step scatters from glass to glass by 0.6 to 1.2 V, depending on the layer, so only the mean of many is a prediction. A state's shares are of its weight inside VASP's PAW spheres, and another division would give other shares.", "zero_of_the_shifts": "The blank only adds HfO₂ to HfO₂, which should shift nothing, yet its vacuum step lies 0.26 ± 0.05 V from that of the stack with no layer, for an unknown cause. So the zero of these shifts is unsure by about that much, and those from the blank were mostly more negative than the measured ones.", "threshold_shift_of_all_cells_V": {"mean": -0.349, "standard_error": 0.066, "cells": 128, "mean_from_the_stack_with_no_layer": -0.084}, "r2SCAN": {"vacuum_step_hafnia_less_silica_eV": -0.762, "slab_gap_eV": 1.964, "highest_filled_state_shares": {"O": 0.92, "Si": 0.0, "Hf": 0.04, "Gd": 0.03, "V": 0.0}, "lowest_empty_state_shares": {"O": 0.19, "Si": 0.0, "Hf": 0.02, "Gd": 0.0, "V": 0.79}, "threshold_shift_V": -0.738, "largest_force_left_eV_per_angstrom": 0.185, "dopants": {"Gd": {"effective_coordination_number": 5.0, "oxygen_bond_angstrom": 2.283, "share_of_its_oxygens_on_Si": 0.38, "share_of_its_oxygens_on_Hf": 0.58}, "V": {"effective_coordination_number": 4.37, "oxygen_bond_angstrom": 1.756, "share_of_its_oxygens_on_Si": 0.22, "share_of_its_oxygens_on_Hf": 0.78}}, "Si_O_Si_bridges": 42, "oxygens_on_one_Si": 12, "O_O_bonds": 0}, "structure_from_the_learned_potentials": {"cell_angstrom": [10.5, 10.5, 29.0], "elements": "O Si O O O O Si O O O Si O O O Si O O Si O Si O Si O O O Si O Si Si O Si Si O O O O Si O O O O O Si O O O O O Si Si Si Si O O O O O O O O Si O O Si Si Si O O Si O Si O O Hf O Hf Hf Hf Hf O Hf O Hf Hf O O Hf O Hf O Hf O Hf O O Hf O O O Hf O Hf O O O O O O O O O O Hf O O O O O O O O O O O Hf Hf Hf O Hf O O Hf O O O O Hf O Hf O Hf O O O O O Gd O O O V O O O Gd Gd O O O Gd Gd O V O Gd O", "tags": "0101000010011010010001010111010000100011110111101101010110111110100100111122112212211212121122221111122122211221212221111222122111121211122221211111111111111111111111", "positions_angstrom": [[2.121, 7.28, 5.076], [6.173, 8.433, 9.771], [10.264, 1.556, 7.811], [0.821, 5.895, 13.784], [2.691, 8.242, 7.565], [8.355, 8.876, 6.63], [4.831, 10.38, 5.959], [0.05, 10.174, 5.85], [7.2, 9.382, 10.573], [6.27, 8.581, 8.198], [0.687, 0.964, 6.587], [3.025, 9.758, 12.162], [1.308, 2.952, 9.906], [10.127, 7.461, 5.447], [3.274, 8.58, 13.333], [0.096, 8.623, 7.863], [5.405, 4.219, 6.226], [6.077, 5.353, 9.98], [1.073, 3.748, 7.416], [0.381, 2.865, 8.57], [3.674, 9.359, 5.381], [8.804, 3.46, 10.517], [3.021, 3.514, 5.553], [0.976, 7.919, 12.221], [0.8, 4.905, 5.092], [8.061, 8.684, 11.773], [8.567, 10.105, 12.53], [8.645, 3.94, 14.472], [0.868, 6.426, 5.659], [6.604, 6.917, 10.16], [1.425, 3.586, 5.84], [3.498, 0.993, 8.182], [4.831, 1.484, 5.485], [4.603, 10.494, 7.552], [0.173, 10.154, 10.904], [6.742, 6.724, 6.468], [9.913, 8.779, 6.4], [4.023, 2.496, 7.784], [3.392, 0.643, 9.772], [1.682, 5.333, 11.35], [6.583, 10.378, 14.897], [7.386, 4.271, 10.259], [6.857, 8.356, 6.712], [3.138, 6.986, 12.86], [4.785, 8.515, 13.847], [9.462, 3.52, 9.044], [4.742, 8.95, 10.386], [1.055, 6.288, 7.278], [1.614, 6.448, 12.503], [10.289, 6.482, 14.913], [1.317, 7.613, 8.168], [0.306, 8.499, 10.872], [0.813, 2.128, 5.437], [2.356, 9.064, 14.567], [2.126, 0.716, 7.33], [5.739, 5.434, 14.829], [5.144, 5.16, 11.252], [6.137, 9.443, 5.716], [8.873, 1.815, 11.057], [1.27, 7.743, 9.781], [4.113, 10.326, 11.002], [1.918, 2.947, 12.422], [6.854, 7.806, 16.193], [5.452, 5.758, 6.839], [9.669, 0.594, 11.808], [3.242, 7.932, 6.048], [4.287, 6.706, 6.232], [4.886, 0.881, 11.958], [4.372, 2.923, 6.241], [5.309, 5.519, 8.446], [1.109, 3.79, 11.333], [9.288, 7.976, 10.947], [7.718, 3.321, 13.34], [7.109, 7.857, 18.257], [2.552, 3.44, 21.903], [4.303, 4.854, 22.389], [6.787, 5.452, 16.435], [9.953, 2.637, 19.846], [4.302, 10.102, 22.402], [6.057, 5.966, 22.109], [6.112, 0.384, 19.409], [9.551, 3.437, 21.907], [0.802, 4.852, 22.389], [2.568, 9.121, 19.838], [6.252, 3.857, 17.71], [2.552, 0.714, 22.106], [9.555, 8.908, 19.749], [4.301, 8.728, 23.874], [1.591, 1.06, 17.495], [7.798, 3.479, 23.862], [1.29, 8.531, 16.196], [8.162, 7.373, 19.908], [9.553, 2.186, 23.491], [2.552, 8.688, 21.919], [4.299, 3.482, 23.86], [0.803, 10.1, 22.402], [0.756, 9.905, 20.359], [9.943, 1.408, 18.067], [1.35, 1.964, 19.603], [9.379, 5.777, 19.302], [3.511, 0.404, 16.764], [7.804, 4.852, 22.392], [0.802, 6.286, 23.92], [7.793, 10.06, 20.26], [4.303, 1.043, 23.919], [6.05, 3.442, 21.905], [6.05, 8.69, 21.919], [0.686, 4.475, 20.167], [9.419, 3.854, 18.384], [0.803, 1.042, 23.921], [0.805, 3.481, 23.86], [3.414, 7.354, 19.532], [2.553, 7.433, 23.498], [4.981, 2.075, 19.35], [7.808, 6.286, 23.923], [9.552, 0.709, 22.111], [6.054, 0.715, 22.109], [6.587, 1.064, 17.451], [2.749, 2.746, 17.76], [0.302, 10.34, 15.975], [0.194, 7.312, 19.375], [9.554, 5.964, 22.105], [9.551, 8.686, 21.918], [4.302, 6.287, 23.918], [6.145, 3.681, 19.759], [7.801, 10.1, 22.404], [6.053, 2.19, 23.49], [5.688, 9.254, 18.256], [2.552, 3.673, 19.579], [7.823, 4.776, 20.307], [7.885, 3.695, 15.913], [2.553, 2.191, 23.488], [4.199, 10.142, 20.246], [2.551, 5.966, 22.104], [7.72, 2.168, 19.537], [1.679, 9.53, 18.013], [8.191, 2.302, 17.441], [7.803, 1.041, 23.924], [9.554, 7.432, 23.498], [0.803, 8.728, 23.874], [6.054, 7.435, 23.5], [4.319, 4.536, 20.239], [7.798, 8.726, 23.876], [5.494, 6.344, 17.928], [0.084, 0.989, 13.157], [7.346, 7.737, 12.803], [5.58, 6.472, 12.992], [9.987, 8.083, 14.797], [8.833, 1.274, 15.539], [1.539, 1.832, 15.417], [3.741, 6.601, 18.056], [8.292, 6.157, 17.652], [2.812, 5.228, 18.1], [8.71, 9.057, 17.843], [2.92, 1.48, 13.487], [6.422, 1.474, 13.489], [10.119, 3.228, 14.582], [0.645, 6.593, 16.293], [3.268, 7.691, 16.789], [5.018, 9.306, 16.003], [8.424, 9.423, 15.621], [9.973, 4.045, 11.52], [10.433, 1.502, 14.843], [8.922, 5.571, 14.699], [4.678, 2.246, 16.853], [4.647, 2.109, 14.58]]}, "structure_after_r2SCAN": {"cell_angstrom": [10.5, 10.5, 29.0], "elements": "O Si O O O O Si O O O Si O O O Si O O Si O Si O Si O O O Si O Si Si O Si Si O O O O Si O O O O O Si O O O O O Si Si Si Si O O O O O O O O Si O O Si Si Si O O Si O Si O O Hf O Hf Hf Hf Hf O Hf O Hf Hf O O Hf O Hf O Hf O Hf O O Hf O O O Hf O Hf O O O O O O O O O O Hf O O O O O O O O O O O Hf Hf Hf O Hf O O Hf O O O O Hf O Hf O Hf O O O O O Gd O O O V O O O Gd Gd O O O Gd Gd O V O Gd O", "tags": "0101000010011010010001010111010000100011110111101101010110111110100100111122112212211212121122221111122122211221212221111222122111121211122221211111111111111111111111", "positions_angstrom": [[2.121, 7.28, 5.076], [6.082, 8.452, 9.767], [10.264, 1.556, 7.811], [0.775, 5.851, 13.656], [2.691, 8.242, 7.565], [8.355, 8.876, 6.63], [4.831, 10.38, 5.959], [0.05, 10.174, 5.85], [7.11, 9.4, 10.567], [6.27, 8.581, 8.198], [0.687, 0.964, 6.587], [2.83, 9.751, 11.985], [1.302, 2.89, 9.9], [10.127, 7.461, 5.447], [3.118, 8.573, 13.114], [0.096, 8.623, 7.863], [5.405, 4.219, 6.226], [6.032, 5.321, 9.954], [1.073, 3.748, 7.416], [0.381, 2.865, 8.57], [3.674, 9.359, 5.381], [8.768, 3.494, 10.5], [3.021, 3.514, 5.553], [0.855, 7.892, 12.152], [0.8, 4.905, 5.092], [8.035, 8.708, 11.714], [8.605, 10.105, 12.444], [8.518, 4.088, 14.072], [0.868, 6.426, 5.659], [6.438, 6.934, 10.258], [1.425, 3.586, 5.84], [3.498, 0.993, 8.182], [4.831, 1.484, 5.485], [4.603, 10.494, 7.552], [0.103, 10.142, 10.74], [6.742, 6.724, 6.468], [9.913, 8.779, 6.4], [4.023, 2.496, 7.784], [3.305, 0.666, 9.734], [1.627, 5.322, 11.193], [6.358, 10.556, 14.539], [7.384, 4.334, 10.126], [6.857, 8.356, 6.712], [3.053, 6.978, 12.65], [4.654, 8.587, 13.55], [9.469, 3.537, 9.033], [4.646, 8.976, 10.319], [1.055, 6.288, 7.278], [1.535, 6.415, 12.359], [10.231, 6.505, 14.734], [1.317, 7.613, 8.168], [0.238, 8.495, 10.789], [0.813, 2.128, 5.437], [2.226, 9.002, 14.377], [2.126, 0.716, 7.33], [5.515, 5.522, 14.62], [5.068, 5.029, 11.172], [6.137, 9.443, 5.716], [8.792, 1.822, 10.976], [1.259, 7.726, 9.766], [3.989, 10.337, 10.952], [1.918, 2.995, 12.431], [6.701, 7.908, 15.82], [5.452, 5.758, 6.839], [9.66, 0.616, 11.671], [3.242, 7.932, 6.048], [4.287, 6.706, 6.232], [4.764, 0.876, 11.892], [4.372, 2.923, 6.241], [5.309, 5.519, 8.446], [1.109, 3.761, 11.306], [9.208, 7.976, 10.831], [7.636, 3.649, 12.828], [7.014, 8.021, 17.847], [2.439, 3.626, 21.466], [4.189, 5.04, 21.952], [6.717, 5.566, 16.09], [9.717, 2.885, 19.452], [4.189, 10.288, 21.965], [5.943, 6.152, 21.671], [5.997, 0.533, 19.034], [9.438, 3.622, 21.47], [0.689, 5.038, 21.952], [2.463, 9.228, 19.439], [6.253, 3.99, 17.363], [2.438, 0.9, 21.669], [9.436, 9.101, 19.314], [4.188, 8.914, 23.437], [1.337, 1.28, 17.23], [7.685, 3.665, 23.424], [1.116, 8.612, 15.971], [8.113, 7.529, 19.478], [9.44, 2.372, 23.054], [2.438, 8.874, 21.482], [4.185, 3.668, 23.422], [0.69, 10.286, 21.965], [0.655, 10.064, 19.918], [9.792, 1.554, 17.679], [1.097, 2.196, 19.272], [9.33, 5.971, 18.837], [3.36, 0.703, 15.912], [7.691, 5.038, 21.955], [0.688, 6.472, 23.482], [7.69, 10.222, 19.834], [4.189, 1.229, 23.482], [5.936, 3.628, 21.468], [5.936, 8.876, 21.482], [0.536, 4.718, 19.746], [9.299, 4.027, 17.902], [0.69, 1.228, 23.483], [0.692, 3.667, 23.422], [3.305, 7.45, 19.195], [2.439, 7.619, 23.061], [4.937, 2.237, 19.025], [7.694, 6.472, 23.485], [9.439, 0.895, 21.674], [5.941, 0.9, 21.671], [6.437, 1.22, 17.1], [2.695, 2.746, 17.559], [0.189, 10.453, 15.589], [0.122, 7.556, 18.856], [9.44, 6.15, 21.667], [9.437, 8.872, 21.48], [4.189, 6.473, 23.481], [6.047, 3.852, 19.385], [7.688, 10.286, 21.967], [5.939, 2.376, 23.052], [5.575, 9.401, 17.89], [2.396, 3.834, 19.24], [7.779, 4.922, 19.87], [7.645, 3.739, 15.429], [2.44, 2.377, 23.051], [4.062, 10.295, 19.819], [2.438, 6.152, 21.666], [7.635, 2.333, 19.146], [1.735, 9.794, 17.603], [8.033, 2.44, 17.026], [7.689, 1.227, 23.487], [9.44, 7.618, 23.061], [0.689, 8.914, 23.437], [5.941, 7.621, 23.063], [4.208, 4.699, 19.823], [7.684, 8.912, 23.438], [5.425, 6.446, 17.596], [0.099, 1.043, 12.952], [7.372, 7.853, 12.862], [5.492, 6.535, 12.778], [9.973, 8.106, 14.558], [8.611, 1.34, 15.196], [1.252, 2.16, 15.345], [3.656, 6.662, 17.729], [8.207, 6.345, 17.235], [2.707, 5.271, 17.707], [8.594, 9.204, 17.401], [2.866, 1.479, 13.601], [6.322, 1.744, 13.194], [9.911, 3.29, 14.214], [0.524, 6.646, 16.144], [3.121, 7.762, 16.512], [4.828, 9.464, 15.666], [8.21, 9.431, 15.044], [9.973, 4.032, 11.479], [10.265, 1.576, 14.628], [8.817, 5.678, 14.476], [4.599, 2.483, 16.478], [4.63, 2.51, 14.249]]}, "run_times": ["melt and quench of 2 cells with the learned potential PET-MAD, 64 runs (166 atoms): 2,123 to 7,068 s each on 4 vCPUs (AMD EPYC, Intel Xeon).", "r²SCAN relaxation in VASP, 128 runs (166 atoms): 1,186 to 7,533 s each on 16 vCPUs (AMD EPYC, Intel Xeon).", "HSE06 single point in VASP, 4 runs (166 atoms): 1,596 to 2,105 s each on 16 vCPUs (AMD EPYC)."]}